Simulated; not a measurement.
{"formula": "K2AuAsS4", "space_group": "P2_1/m", "property": "phonon spectrum", "method": {"name": "harmonic phonons by finite displacements in r²SCAN+rVV10", "program": "The DFT code for the forces and phonopy 4.13 for the interpolation, with our own scripts for the force constants and sums", "known_error": "In our tests of r²SCAN on insulators without moments, the highest optical frequency at Γ, without any longitudinal shift, was typically 1.3% from the measured one (91 crystals) and the entropy at 298 K 1.2% (62), with nine in ten within about 6 and 4%, but one soft polar mode was 30% too low."}, "notes": ["The force constants are from frozen waves at 8 distinct wavevectors, on a superlattice that is at least 12 Å across.", "The LO–TO splitting is from Born charges and ε∞ found by perturbation theory with r²SCAN.", "The optical frequencies at Γ are without the shift of the longitudinal modes.", "The sums over the modes are given whether or not the crystal survives to each temperature, and leave out anharmonicity and thermal expansion.", "An instability between the calculated wavevectors could be missed, as could a weak one to a uniform strain.", "The Debye temperature is that of a Debye spectrum with the same mean frequency, and can lie far from the usual one, which rests on the sound waves.", "The dispersion's lines are in the reciprocal axes of the conventional cell, and run from Γ up to the wave that doubles the primitive cell. A point with * is interpolated, which is least sure for the lowest branches, and can make a real mode imaginary. At ζ = 0 the longitudinal modes have their shift for that direction.", "Wavevectors q are in the reciprocal axes of the conventional cell.", "The values leave out spin–orbit coupling."], "caution": "The crystal's structure or ground state is in some doubt; see the notes after the results.", "structure": {"cell": {"a": 6.48, "b": 6.84, "c": 9.457, "beta": 91.64}, "sites": [["K", "2e", 0.1971, 0.25, 0.5352], ["K", "2e", 0.5486, 0.25, 0.1622], ["Au", "2a", 0, 0, 0], ["As", "2e", 0.7183, 0.25, 0.7195], ["S", "2e", 0.4368, 0.25, 0.8319], ["S", "2e", 0.6894, 0.25, 0.4935], ["S", "4f", 0.0985, 0.0159, 0.2349]], "relaxed_in": "r²SCAN+rVV10", "starting_structure": "a calculated one from the Materials Project"}, "values": {"has_imaginary_modes": false, "highest_frequency_cm-1": 469, "optical_frequencies_at_gamma_cm-1": [23, 37, 45, 48, 48, 54, 56, 68, 71, 73, 74, 78, 82, 91, 96, 101, 109, 115, 118, 123, 126, 131, 131, 139, 145, 162, 174, 182, 184, 189, 190, 212, 217, 329, 336, 340, 351, 383, 384, 387, 394, 419, 421, 448, 450], "highest_longitudinal_frequency_at_gamma_cm-1": 469, "frequencies_at_zone_boundary_cm-1": {"q = (1/2, 0, 1/2)": [18, 24, 27, 32, 35, 42, 42, 47, 56, 71, 71, 74, 80, 85, 89, 93, 93, 97, 98, 110, 110, 112, 129, 130, 131, 134, 142, 149, 153, 168, 184, 185, 187, 191, 215, 216, 330, 336, 340, 352, 382, 382, 384, 395, 418, 437, 448, 455], "q = (1/2, 0, 0)": [19, 21, 27, 32, 42, 44, 47, 51, 59, 66, 67, 71, 78, 79, 83, 92, 93, 95, 97, 113, 114, 118, 120, 131, 131, 137, 142, 154, 155, 170, 183, 184, 185, 192, 215, 216, 330, 338, 340, 351, 383, 383, 383, 394, 427, 429, 449, 453], "q = (0, 0, 1/2)": [22, 23, 26, 30, 32, 37, 42, 45, 49, 71, 73, 73, 75, 80, 84, 87, 90, 90, 97, 109, 113, 115, 119, 120, 133, 138, 139, 144, 162, 175, 183, 183, 187, 193, 215, 219, 330, 337, 340, 353, 383, 385, 387, 394, 417, 425, 449, 468], "q = (0, 1/2, 0)": [25, 25, 32, 32, 44, 44, 49, 49, 69, 69, 74, 74, 80, 80, 94, 94, 97, 97, 107, 107, 115, 115, 126, 126, 142, 142, 144, 144, 160, 160, 176, 176, 195, 195, 213, 213, 332, 332, 344, 344, 379, 379, 409, 409, 417, 417, 448, 448], "q = (0, 1/2, 1/2)": [27, 27, 32, 32, 40, 40, 50, 50, 71, 71, 79, 79, 83, 83, 90, 90, 95, 95, 109, 109, 117, 117, 123, 123, 138, 138, 141, 141, 161, 161, 177, 177, 194, 194, 214, 214, 331, 331, 346, 346, 379, 379, 407, 407, 416, 416, 451, 451], "q = (1/2, 1/2, 0)": [33, 33, 39, 39, 49, 49, 56, 56, 73, 73, 78, 78, 84, 84, 86, 86, 91, 91, 111, 111, 118, 118, 130, 130, 136, 136, 147, 147, 160, 160, 175, 175, 195, 195, 211, 211, 332, 332, 345, 345, 378, 378, 407, 407, 420, 420, 449, 449], "q = (1/2, 1/2, 1/2)": [34, 34, 39, 39, 50, 50, 54, 54, 75, 75, 82, 82, 85, 85, 86, 86, 95, 95, 109, 109, 111, 111, 132, 132, 134, 134, 147, 147, 156, 156, 176, 176, 195, 195, 213, 213, 332, 332, 345, 345, 378, 378, 406, 406, 421, 421, 450, 450]}, "dispersion_cm-1": {"(ζ, 0, 0)": {"ζ = 0": [0, 0, 0, 23, 37, 45, 48, 48, 55, 56, 68, 71, 74, 78, 81, 82, 92, 96, 101, 109, 115, 120, 123, 126, 131, 134, 139, 146, 162, 176, 182, 184, 190, 194, 212, 223, 329, 336, 340, 351, 384, 384, 387, 394, 421, 433, 450, 453], "ζ = 1/4*": [14, 20, 22, 33, 38, 40, 44, 54, 57, 65, 67, 73, 74, 80, 82, 86, 90, 95, 99, 111, 113, 120, 121, 128, 135, 136, 140, 147, 159, 173, 183, 185, 188, 192, 213, 220, 330, 337, 340, 351, 383, 383, 385, 394, 423, 432, 450, 453], "ζ = 1/2": [19, 21, 27, 32, 42, 44, 47, 51, 59, 66, 67, 71, 78, 79, 83, 92, 93, 95, 97, 113, 114, 118, 120, 131, 131, 137, 142, 154, 155, 170, 183, 184, 185, 192, 215, 216, 330, 338, 340, 351, 383, 383, 383, 394, 427, 429, 449, 453]}, "(0, ζ, 0)": {"ζ = 0": [0, 0, 0, 25, 37, 45, 48, 48, 54, 56, 68, 73, 74, 78, 80, 82, 91, 99, 101, 115, 118, 118, 123, 126, 131, 131, 139, 145, 162, 174, 182, 189, 189, 190, 212, 217, 329, 336, 340, 351, 383, 387, 394, 405, 419, 421, 448, 450], "ζ = 1/4*": [11, 19, 28, 36, 41, 44, 46, 51, 62, 70, 71, 71, 76, 77, 86, 86, 92, 100, 102, 114, 116, 116, 124, 130, 132, 134, 140, 144, 161, 172, 182, 184, 188, 192, 212, 215, 330, 334, 342, 349, 380, 383, 401, 408, 418, 418, 448, 449], "ζ = 1/2": [25, 25, 32, 32, 44, 44, 49, 49, 69, 69, 74, 74, 80, 80, 94, 94, 97, 97, 107, 107, 115, 115, 126, 126, 142, 142, 144, 144, 160, 160, 176, 176, 195, 195, 213, 213, 332, 332, 344, 344, 379, 379, 409, 409, 417, 417, 448, 448]}, "(0, 0, ζ)": {"ζ = 0": [0, 0, 0, 23, 37, 45, 48, 48, 56, 56, 68, 71, 73, 74, 78, 82, 96, 96, 101, 109, 115, 118, 123, 126, 131, 131, 139, 152, 162, 175, 182, 184, 189, 190, 212, 221, 329, 336, 340, 354, 384, 385, 387, 394, 421, 421, 450, 467], "ζ = 1/4*": [12, 14, 27, 29, 37, 38, 45, 45, 51, 64, 72, 72, 75, 75, 82, 83, 91, 94, 99, 109, 114, 119, 121, 125, 131, 136, 136, 149, 162, 175, 182, 184, 187, 192, 214, 220, 330, 336, 340, 353, 383, 385, 387, 394, 418, 424, 449, 468], "ζ = 1/2": [22, 23, 26, 30, 32, 37, 42, 45, 49, 71, 73, 73, 75, 80, 84, 87, 90, 90, 97, 109, 113, 115, 119, 120, 133, 138, 139, 144, 162, 175, 183, 183, 187, 193, 215, 219, 330, 337, 340, 353, 383, 385, 387, 394, 417, 425, 449, 468]}}, "density_of_states": {"bin_width_cm-1": 25, "percent_of_modes": [2, 13, 9, 15, 9, 11, 4, 8, 4, 0, 0, 0, 0, 7, 1, 6, 5, 4, 2]}, "mean_frequency_cm-1": 178, "mean_frequency_by_element_cm-1": {"K": 100, "Au": 72, "As": 226, "S": 231}, "debye_temperature_of_the_mean_frequency_K": 341, "widest_gap_cm-1": 104, "branch_groups": [{"branches": 34, "range_cm-1": [0, 196], "kinetic_energy_percent": {"S": 38, "K": 35, "Au": 17, "As": 10}}, {"branches": 2, "range_cm-1": [211, 225], "kinetic_energy_percent": {"S": 76, "As": 16}}, {"branches": 4, "range_cm-1": [329, 354], "kinetic_energy_percent": {"S": 88}}, {"branches": 6, "range_cm-1": [378, 439], "kinetic_energy_percent": {"S": 79, "As": 20}}, {"branches": 2, "range_cm-1": [447, 469], "kinetic_energy_percent": {"S": 63, "As": 37}}], "zero_point_energy_meV_per_atom": 33.0, "vibrational_free_energy_meV_per_atom": {"50 K": 32, "100 K": 26, "200 K": 2, "298 K": -32, "600 K": -177, "1000 K": -430}, "vibrational_entropy_J_per_K_mol_atoms": {"50 K": 6.9, "100 K": 15.8, "200 K": 28.6, "298 K": 37.4, "600 K": 54.1, "1000 K": 66.6}, "isochoric_heat_capacity_J_per_K_mol_atoms": {"50 K": 9.7, "100 K": 15.8, "200 K": 21.0, "298 K": 22.9, "600 K": 24.4, "1000 K": 24.7}, "isochoric_specific_heat_at_298_K_J_per_g_K": 0.383, "mean_on_site_force_constant_N_per_m": {"K": 26, "Au": 129, "As": 324, "S": 135}, "rms_displacement_along_one_axis_at_298_K_Å": {"K": 0.178, "Au": 0.16, "As": 0.126, "S": 0.167}, "rms_displacement_along_one_axis_at_0_K_Å": {"K": 0.071, "Au": 0.045, "As": 0.044, "S": 0.063}, "rms_displacement_by_axis_at_298_K_Å": {"K": {"a": 0.19, "b": 0.19, "c": 0.151}, "Au": {"a": 0.167, "b": 0.167, "c": 0.147}, "As": {"a": 0.14, "b": 0.127, "c": 0.112}, "S": {"a": 0.186, "b": 0.174, "c": 0.138}}}, "ground_state": {"method": "r²SCAN+rVV10", "program": "dft", "energy_above_hull_meV_per_atom": 0, "magnetic_order": "none"}, "notes_on_the_results": {"notes": ["The zone's boundary is listed only where a wave doubles the cell. The softest mode there has 45% of its kinetic energy on S, 42% on Au and 10% on As. S moves furthest.", "The remaining notes are on the crystal's structure and ground state.", "At its size, the gap in r²SCAN+rVV10 is typically 20 to 40% too narrow, by our tests, and can be under half the real one."]}, "run_times": {"this_property": ["r²SCAN+rVV10 single point, 129 runs: from 12 s (16 atoms, 64 k-points) to 38 s (32 atoms, 32 k-points) on 16 vCPUs (AMD EPYC), summing to 57 min.", "r²SCAN DFPT permittivity and Born charges with their ground state (16 atoms, 60 k-points, further k-points of its own for the field's response): 99 s on 16 vCPUs (AMD EPYC).", "phonopy, phonon spectrum and thermal properties from given force constants (16 atoms): 6 s on 4 vCPUs (Intel Xeon).", "phonopy, phonon density of states from given force constants (16 atoms): 2 s on 4 vCPUs (Intel Xeon).", "phonopy, phonon dispersion from given force constants (16 atoms): 1 s on 4 vCPUs (Intel Xeon).", "Together these used 16 vCPU-hours."]}}